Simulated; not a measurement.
{"material": "amorphous Zr₀.₈Ba₀.₂O₁.₈ on GaN", "family": "amorphous insulators on GaN and silicon carbide", "design": {"channel": "GaN", "host": "Zr", "guest": "Ba", "share": 0.2, "nitrogen": 0}, "what": "one periodic stack of amorphous Zr₀.₈Ba₀.₂O₁.₈ and GaN(0001), with two interfaces", "formula": "Ba7Ga120Zr28H18N120O72", "method": "Quenched from the melt with the learned potential PET-MAD, and partly relaxed in r²SCAN with the channel's inner planes held. The barriers use this stack's line-up, HSE06 edges for the channel, and dielectric-dependent PBE0 edges for the vibrating glass. The channel is two mirrored halves, whose backs are capped with hydrogen and face each other across a gap.", "check_against_measurements": {"summary": "Barriers for holes were compared with 18 photoemission values from three groups, mostly of simple oxides on GaN. A change of insulator within one group's values was 0.63 eV off, against 1.03 eV for predicting no change, but among the metal oxides alone it was hardly better than predicting no change. Barriers for electrons failed the same check (1.6 eV off, no better than no change), and oxynitrides, the interface's own dipole and the other properties are unchecked.", "properties": {"barrier for holes": {"bar": "missed, with an error in a change of 0.63 eV, where 0.5 was allowed and predicting no change gives 1.03", "least_change_taken_as_resolved": "0.65 eV"}}, "failed": {"barrier for electrons": "an error in a change of 1.63 eV, against a bar of 0.50 and 1.60 for predicting no change"}}, "known_limit": "Against 12 measured cases on GaN and SiC, ten of this method's conduction edges were within about 0.8 eV, as often high as low. MgO's was about 3 eV too low, and that of an oxide of Al and Ti 1.5 eV too high. So a change in the barrier for electrons between insulators was no better than predicting none.", "caveats": ["By our own rule, a cell is partly crystallised if its cations' strongest Bragg peak is over half a perfect crystal's. Glassy ones have 0.15 to 0.4 of it, and some lie between.", "The hybrid's gaps of these glasses can miss those of real films by about 2 eV either way. Silica's is 9.9 eV against a measured 8.9 (Afanas'ev and Stesmans, 2000), and MgO's barriers on GaN are 2.3 eV for holes and 0.1 for electrons, against a measured 1.2 and 2.8 (Supardan and colleagues, 2019)."], "against_photoemission": "This very pair wasn't compared. In the check's ZrO₂ on GaN, the insulator's conduction edge over the channel's valence edge is 0.32 eV below one group's measured value, and the barrier for holes is 0.75 eV above one group's measured value. This design may miss by another amount.", "quench_ps": 13.8, "partly_crystallised": false, "strongest_bragg_peak_of_the_cations": 0.291, "barriers_ev": {"electrons": 1.97, "holes": 0.85}, "r2scan_gap_at_one_k_point_ev": 2.139, "largest_force_left_ev_angstrom": 0.464, "structure_from_learned_potential": {"lattice_angstrom": [[9.567, 5.524, 0.0], [-9.567, 5.524, 0.0], [0.0, 0.0, 45.914]], "sites_fractional": [["Ga", 0.0019, 0.5019, 0.6104], ["Ga", 0.1692, 0.8367, 0.6119], ["Ga", 0.0039, 0.0046, 0.611], ["Ga", 0.1651, 0.3346, 0.611], ["Ga", 0.3362, 0.6692, 0.61], ["Ga", 0.3363, 0.1694, 0.6111], ["Ga", 0.5008, 0.5019, 0.6111], ["Ga", 0.6699, 0.8365, 0.6092], ["Ga", 0.5034, 0.0048, 0.6115], ["Ga", 0.6666, 0.3354, 0.6117], ["Ga", 0.8341, 0.6671, 0.6102], ["Ga", 0.833, 0.1657, 0.6107], ["N", 0.1694, 0.6703, 0.5973], ["N", 0.3352, 0.0009, 0.5974], ["N", 0.1686, 0.1702, 0.5973], ["N", 0.3331, 0.5001, 0.5972], ["N", 0.502, 0.8362, 0.5971], ["N", 0.5003, 0.3359, 0.597], ["N", 0.668, 0.6677, 0.5967], ["N", 0.837, 0.0013, 0.5963], ["N", 0.6694, 0.1711, 0.597], ["N", 0.8353, 0.5014, 0.5972], ["N", 0.0018, 0.836, 0.5975], ["N", 0.9988, 0.3343, 0.597], ["Ga", 0.167, 0.6675, 0.5546], ["Ga", 0.3336, 0.9999, 0.5549], ["Ga", 0.167, 0.1672, 0.5547], ["Ga", 0.3334, 0.4996, 0.5546], ["Ga", 0.5002, 0.8341, 0.5545], ["Ga", 0.5001, 0.3336, 0.5547], ["Ga", 0.6667, 0.6664, 0.5543], ["Ga", 0.8342, 0.0004, 0.5542], ["Ga", 0.6671, 0.1675, 0.5547], ["Ga", 0.8333, 0.4997, 0.5546], ["Ga", 0.0004, 0.8339, 0.5548], ["Ga", 0.9997, 0.3333, 0.5545], ["N", 0.0, 0.5, 0.5406], ["N", 0.1667, 0.8333, 0.5406], ["N", 0.0, 0.0, 0.5406], ["N", 0.1667, 0.3333, 0.5406], ["N", 0.3333, 0.6667, 0.5406], ["N", 0.3333, 0.1667, 0.5406], ["N", 0.5, 0.5, 0.5406], ["N", 0.6667, 0.8333, 0.5406], ["N", 0.5, 0.0, 0.5406], ["N", 0.6667, 0.3333, 0.5406], ["N", 0.8333, 0.6667, 0.5406], ["N", 0.8333, 0.1667, 0.5406], ["Ga", 0.0, 0.5, 0.498], ["Ga", 0.1667, 0.8333, 0.498], ["Ga", 0.0, 0.0, 0.498], ["Ga", 0.1667, 0.3333, 0.498], ["Ga", 0.3333, 0.6667, 0.498], ["Ga", 0.3333, 0.1667, 0.498], ["Ga", 0.5, 0.5, 0.498], ["Ga", 0.6667, 0.8333, 0.498], ["Ga", 0.5, 0.0, 0.498], ["Ga", 0.6667, 0.3333, 0.498], ["Ga", 0.8333, 0.6667, 0.498], ["Ga", 0.8333, 0.1667, 0.498], ["N", 0.1667, 0.6667, 0.484], ["N", 0.3333, 1.0, 0.484], ["N", 0.1667, 0.1667, 0.484], ["N", 0.3333, 0.5, 0.484], ["N", 0.5, 0.8333, 0.484], ["N", 0.5, 0.3333, 0.484], ["N", 0.6667, 0.6667, 0.484], ["N", 0.8333, 1.0, 0.484], ["N", 0.6667, 0.1667, 0.484], ["N", 0.8333, 0.5, 0.484], ["N", 0.0, 0.8333, 0.484], ["N", 1.0, 0.3333, 0.484], ["Ga", 0.1667, 0.6667, 0.4414], ["Ga", 0.3333, 1.0, 0.4414], ["Ga", 0.1667, 0.1667, 0.4414], ["Ga", 0.3333, 0.5, 0.4414], ["Ga", 0.5, 0.8333, 0.4414], ["Ga", 0.5, 0.3333, 0.4414], ["Ga", 0.6667, 0.6667, 0.4414], ["Ga", 0.8333, 1.0, 0.4414], ["Ga", 0.6667, 0.1667, 0.4414], ["Ga", 0.8333, 0.5, 0.4414], ["Ga", 0.0, 0.8333, 0.4414], ["Ga", 1.0, 0.3333, 0.4414], ["N", 0.0, 0.5, 0.4275], ["N", 0.1667, 0.8333, 0.4275], ["N", 0.0, 0.0, 0.4275], ["N", 0.1667, 0.3333, 0.4275], ["N", 0.3333, 0.6667, 0.4275], ["N", 0.3333, 0.1667, 0.4275], ["N", 0.5, 0.5, 0.4275], ["N", 0.6667, 0.8333, 0.4275], ["N", 0.5, 0.0, 0.4275], ["N", 0.6667, 0.3333, 0.4275], ["N", 0.8333, 0.6667, 0.4275], ["N", 0.8333, 0.1667, 0.4275], ["Ga", 0.0, 0.5, 0.3848], ["Ga", 0.1667, 0.8333, 0.3848], ["Ga", 0.0, 0.0, 0.3848], ["Ga", 0.1667, 0.3333, 0.3848], ["Ga", 0.3333, 0.6667, 0.3848], ["Ga", 0.3333, 0.1667, 0.3848], ["Ga", 0.5, 0.5, 0.3848], ["Ga", 0.6667, 0.8333, 0.3848], ["Ga", 0.5, 0.0, 0.3848], ["Ga", 0.6667, 0.3333, 0.3848], ["Ga", 0.8333, 0.6667, 0.3848], ["Ga", 0.8333, 0.1667, 0.3848], ["N", 0.1667, 0.6667, 0.3709], ["N", 0.3333, 1.0, 0.3709], ["N", 0.1667, 0.1667, 0.3709], ["N", 0.3333, 0.5, 0.3709], ["N", 0.5, 0.8333, 0.3709], ["N", 0.5, 0.3333, 0.3709], ["N", 0.6667, 0.6667, 0.3709], ["N", 0.8333, 1.0, 0.3709], ["N", 0.6667, 0.1667, 0.3709], ["N", 0.8333, 0.5, 0.3709], ["N", 0.0, 0.8333, 0.3709], ["N", 1.0, 0.3333, 0.3709], ["H", 0.3333, 1.0, 0.3487], ["H", 0.1667, 0.1667, 0.3487], ["H", 0.3333, 0.5, 0.3487], ["H", 0.5, 0.8333, 0.3487], ["H", 0.6667, 0.6667, 0.3487], ["H", 0.6667, 0.1667, 0.3487], ["H", 0.8333, 0.5, 0.3487], ["H", 0.0, 0.8333, 0.3487], ["H", 1.0, 0.3333, 0.3487], ["Ga", 0.0021, 0.5008, 0.008], ["Ga", 0.1649, 0.8271, 0.9981], ["Ga", 0.0035, 0.0036, 0.9985], ["Ga", 0.1734, 0.3306, 0.9985], ["Ga", 0.338, 0.6713, 0.9986], ["Ga", 0.3341, 0.1644, 0.9994], ["Ga", 0.501, 0.501, 0.0086], ["Ga", 0.6693, 0.8381, 0.9996], ["Ga", 0.5035, 0.0052, 0.0001], ["Ga", 0.6667, 0.3367, 0.0], ["Ga", 0.8345, 0.6687, 0.0014], ["Ga", 0.8349, 0.1746, 0.9976], ["N", 0.171, 0.6664, 0.0147], ["N", 0.3311, 0.9957, 0.013], ["N", 0.1682, 0.1658, 0.0142], ["N", 0.3335, 0.5022, 0.0136], ["N", 0.5017, 0.8362, 0.0143], ["N", 0.4993, 0.3329, 0.015], ["N", 0.6672, 0.6696, 0.015], ["N", 0.8376, 0.0071, 0.0122], ["N", 0.6693, 0.1721, 0.0145], ["N", 0.8348, 0.5016, 0.0148], ["N", 0.0023, 0.8367, 0.0138], ["N", 0.0075, 0.335, 0.0136], ["Ga", 0.1693, 0.6691, 0.0573], ["Ga", 0.333, 0.999, 0.0558], ["Ga", 0.1666, 0.1659, 0.0563], ["Ga", 0.3309, 0.5003, 0.057], ["Ga", 0.5004, 0.8341, 0.0563], ["Ga", 0.4995, 0.3309, 0.0576], ["Ga", 0.6684, 0.6692, 0.0578], ["Ga", 0.8346, 0.0015, 0.0555], ["Ga", 0.6672, 0.1668, 0.0564], ["Ga", 0.8318, 0.4999, 0.0577], ["Ga", 0.0016, 0.8352, 0.0561], ["Ga", 0.0005, 0.331, 0.0569], ["N", 0.0, 0.5, 0.0705], ["N", 0.1667, 0.8333, 0.0705], ["N", 0.0, 0.0, 0.0705], ["N", 0.1667, 0.3333, 0.0705], ["N", 0.3333, 0.6667, 0.0705], ["N", 0.3333, 0.1667, 0.0705], ["N", 0.5, 0.5, 0.0705], ["N", 0.6667, 0.8333, 0.0705], ["N", 0.5, 0.0, 0.0705], ["N", 0.6667, 0.3333, 0.0705], ["N", 0.8333, 0.6667, 0.0705], ["N", 0.8333, 0.1667, 0.0705], ["Ga", 0.0, 0.5, 0.1131], ["Ga", 0.1667, 0.8333, 0.1131], ["Ga", 0.0, 0.0, 0.1131], ["Ga", 0.1667, 0.3333, 0.1131], ["Ga", 0.3333, 0.6667, 0.1131], ["Ga", 0.3333, 0.1667, 0.1131], ["Ga", 0.5, 0.5, 0.1131], ["Ga", 0.6667, 0.8333, 0.1131], ["Ga", 0.5, 0.0, 0.1131], ["Ga", 0.6667, 0.3333, 0.1131], ["Ga", 0.8333, 0.6667, 0.1131], ["Ga", 0.8333, 0.1667, 0.1131], ["N", 0.1667, 0.6667, 0.1271], ["N", 0.3333, 1.0, 0.1271], ["N", 0.1667, 0.1667, 0.1271], ["N", 0.3333, 0.5, 0.1271], ["N", 0.5, 0.8333, 0.1271], ["N", 0.5, 0.3333, 0.1271], ["N", 0.6667, 0.6667, 0.1271], ["N", 0.8333, 1.0, 0.1271], ["N", 0.6667, 0.1667, 0.1271], ["N", 0.8333, 0.5, 0.1271], ["N", 0.0, 0.8333, 0.1271], ["N", 1.0, 0.3333, 0.1271], ["Ga", 0.1667, 0.6667, 0.1697], ["Ga", 0.3333, 1.0, 0.1697], ["Ga", 0.1667, 0.1667, 0.1697], ["Ga", 0.3333, 0.5, 0.1697], ["Ga", 0.5, 0.8333, 0.1697], ["Ga", 0.5, 0.3333, 0.1697], ["Ga", 0.6667, 0.6667, 0.1697], ["Ga", 0.8333, 1.0, 0.1697], ["Ga", 0.6667, 0.1667, 0.1697], ["Ga", 0.8333, 0.5, 0.1697], ["Ga", 0.0, 0.8333, 0.1697], ["Ga", 1.0, 0.3333, 0.1697], ["N", 0.0, 0.5, 0.1836], ["N", 0.1667, 0.8333, 0.1836], ["N", 0.0, 0.0, 0.1836], ["N", 0.1667, 0.3333, 0.1836], ["N", 0.3333, 0.6667, 0.1836], ["N", 0.3333, 0.1667, 0.1836], ["N", 0.5, 0.5, 0.1836], ["N", 0.6667, 0.8333, 0.1836], ["N", 0.5, 0.0, 0.1836], ["N", 0.6667, 0.3333, 0.1836], ["N", 0.8333, 0.6667, 0.1836], ["N", 0.8333, 0.1667, 0.1836], ["Ga", 0.0, 0.5, 0.2263], ["Ga", 0.1667, 0.8333, 0.2263], ["Ga", 0.0, 0.0, 0.2263], ["Ga", 0.1667, 0.3333, 0.2263], ["Ga", 0.3333, 0.6667, 0.2263], ["Ga", 0.3333, 0.1667, 0.2263], ["Ga", 0.5, 0.5, 0.2263], ["Ga", 0.6667, 0.8333, 0.2263], ["Ga", 0.5, 0.0, 0.2263], ["Ga", 0.6667, 0.3333, 0.2263], ["Ga", 0.8333, 0.6667, 0.2263], ["Ga", 0.8333, 0.1667, 0.2263], ["N", 0.1667, 0.6667, 0.2402], ["N", 0.3333, 1.0, 0.2402], ["N", 0.1667, 0.1667, 0.2402], ["N", 0.3333, 0.5, 0.2402], ["N", 0.5, 0.8333, 0.2402], ["N", 0.5, 0.3333, 0.2402], ["N", 0.6667, 0.6667, 0.2402], ["N", 0.8333, 1.0, 0.2402], ["N", 0.6667, 0.1667, 0.2402], ["N", 0.8333, 0.5, 0.2402], ["N", 0.0, 0.8333, 0.2402], ["N", 1.0, 0.3333, 0.2402], ["H", 0.3333, 1.0, 0.2624], ["H", 0.1667, 0.1667, 0.2624], ["H", 0.3333, 0.5, 0.2624], ["H", 0.5, 0.8333, 0.2624], ["H", 0.6667, 0.6667, 0.2624], ["H", 0.6667, 0.1667, 0.2624], ["H", 0.8333, 0.5, 0.2624], ["H", 0.0, 0.8333, 0.2624], ["H", 1.0, 0.3333, 0.2624], ["O", 0.2311, 0.4041, 0.7645], ["O", 0.8473, 0.236, 0.9602], ["O", 0.5152, 0.5274, 0.6513], ["Zr", 0.999, 0.664, 0.6778], ["O", 0.3248, 0.2398, 0.7553], ["O", 0.8364, 0.4477, 0.8174], ["O", 0.8196, 0.6996, 0.8226], ["O", 0.5328, 0.0233, 0.9607], ["O", 0.8333, 0.1378, 0.6502], ["O", 0.4628, 0.8047, 0.7872], ["Zr", 0.8611, 0.397, 0.8637], ["Zr", 0.1812, 0.5161, 0.6767], ["O", 0.6791, 0.8369, 0.6499], ["O", 0.4859, 0.1131, 0.7701], ["Zr", 0.9912, 0.9484, 0.8196], ["O", 0.0136, 0.0818, 0.851], ["Ba", 0.346, 0.8045, 0.7349], ["Zr", 0.665, 0.059, 0.6809], ["O", 0.5316, 0.0217, 0.6505], ["O", 0.3057, 0.2507, 0.8407], ["O", 0.1534, 0.838, 0.6526], ["O", 0.1389, 0.3388, 0.6511], ["Zr", 0.6381, 0.9179, 0.8119], ["O", 0.6478, 0.2359, 0.8544], ["Zr", 0.5143, 0.6958, 0.6775], ["Zr", 0.4186, 0.6902, 0.8739], ["O", 0.3174, 0.7367, 0.8415], ["O", 0.8534, 0.2307, 0.7001], ["O", 0.5361, 0.3476, 0.8103], ["Zr", 0.2041, 0.1752, 0.9325], ["O", 0.1182, 0.7628, 0.9605], ["O", 0.016, 0.6125, 0.8613], ["Zr", 0.3205, 0.3209, 0.7968], ["O", 0.3468, 0.6861, 0.959], ["O", 0.4643, 0.36, 0.7064], ["Zr", 0.7926, 0.3423, 0.7241], ["O", 0.1096, 0.3597, 0.7069], ["O", 0.3046, 0.0107, 0.7137], ["Zr", 0.5487, 0.0474, 0.8779], ["O", 0.8386, 0.6697, 0.6513], ["Ba", 0.3151, 0.946, 0.8055], ["O", 0.6242, 0.943, 0.8549], ["Zr", 0.2803, 0.3613, 0.7256], ["O", 0.8288, 0.3698, 0.9071], ["Zr", 0.4636, 0.2653, 0.8668], ["O", 0.9792, 0.3181, 0.8579], ["Zr", 0.2004, 0.0199, 0.678], ["O", 0.0016, 0.8355, 0.6977], ["O", 0.3593, 0.5615, 0.7049], ["Zr", 0.1966, 0.8521, 0.8783], ["O", 0.3239, 0.154, 0.6505], ["O", 0.2199, 0.4121, 0.8234], ["Ba", 0.6369, 0.5503, 0.9234], ["O", 0.6552, 0.039, 0.9125], ["O", 0.6452, 0.361, 0.7503], ["Zr", 0.1655, 0.2899, 0.8665], ["O", 0.8209, 0.6757, 0.9627], ["O", 0.0455, 0.8268, 0.7885], ["O", 0.027, 0.527, 0.6509], ["O", 0.1572, 0.9514, 0.9085], ["Zr", 0.3167, 0.6149, 0.8078], ["Ba", 0.8387, 0.9706, 0.8951], ["Zr", 0.9925, 0.6574, 0.8177], ["O", 0.27, 0.4986, 0.8836], ["O", 0.6549, 0.3543, 0.9611], ["O", 0.1355, 0.6391, 0.7023], ["O", 0.3644, 0.0283, 0.8603], ["O", 0.5945, 0.4738, 0.8656], ["O", 0.8232, 0.5128, 0.7003], ["Zr", 0.6166, 0.5604, 0.8259], ["O", 0.5556, 0.74, 0.9064], ["Ba", 0.0881, 0.4444, 0.929], ["O", 0.8455, 0.3257, 0.7639], ["Ba", 0.9765, 0.2629, 0.7992], ["O", 0.8525, 0.9941, 0.7008], ["O", 0.6736, 0.6755, 0.696], ["Zr", 0.6285, 0.4725, 0.6786], ["O", 0.023, 0.0035, 0.9571], ["O", 0.3346, 0.17, 0.9603], ["O", 0.0998, 0.8627, 0.8423], ["O", 0.1532, 0.1558, 0.7035], ["Ba", 0.0118, 0.9662, 0.7465], ["Zr", 0.8398, 0.842, 0.6755], ["O", 0.3747, 0.8396, 0.8965], ["O", 0.6839, 0.1103, 0.8034], ["Zr", 0.5114, 0.846, 0.9384], ["Zr", 0.6677, 0.2827, 0.79], ["O", 0.1484, 0.6332, 0.796], ["O", 0.3444, 0.6576, 0.6508], ["O", 0.6572, 0.3581, 0.6508], ["O", 0.0693, 0.2129, 0.9055], ["O", 0.3281, 0.2747, 0.8965], ["O", 0.0109, 0.0121, 0.6526], ["O", 0.1916, 0.321, 0.9591], ["O", 0.8197, 0.9406, 0.799], ["O", 0.4657, 0.5301, 0.7947], ["Zr", 0.9966, 0.183, 0.6809], ["Zr", 0.6822, 0.2222, 0.9361], ["O", 0.659, 0.8357, 0.9603], ["O", 0.5296, 0.6824, 0.8381], ["O", 0.6077, 0.1754, 0.7084], ["O", 0.5457, 0.8672, 0.6999], ["Zr", 0.4578, 0.1945, 0.7333], ["Zr", 0.99, 0.8158, 0.94], ["O", 0.8712, 0.751, 0.906], ["O", 0.1204, 0.1141, 0.7952], ["O", 0.5309, 0.1966, 0.9043]]}, "structure_after_r2scan": {"lattice_angstrom": [[9.567, 5.524, 0.0], [-9.567, 5.524, 0.0], [0.0, 0.0, 45.914]], "sites_fractional": [["Ga", 0.9982, 0.5006, 0.6103], ["Ga", 0.165, 0.8342, 0.6121], ["Ga", 0.0003, 0.0028, 0.6109], ["Ga", 0.1619, 0.333, 0.6111], ["Ga", 0.333, 0.6682, 0.6094], ["Ga", 0.3335, 0.1677, 0.6108], ["Ga", 0.498, 0.5003, 0.6108], ["Ga", 0.6677, 0.8354, 0.6088], ["Ga", 0.4994, 0.0034, 0.6108], ["Ga", 0.6636, 0.3341, 0.6119], ["Ga", 0.8306, 0.6656, 0.6107], ["Ga", 0.8299, 0.1648, 0.6108], ["N", 0.1661, 0.6689, 0.5971], ["N", 0.3309, 0.9988, 0.5971], ["N", 0.1656, 0.1688, 0.5972], ["N", 0.3303, 0.4986, 0.5971], ["N", 0.4999, 0.8354, 0.5968], ["N", 0.4979, 0.3345, 0.5969], ["N", 0.6654, 0.6663, 0.5965], ["N", 0.8346, 0.0013, 0.5963], ["N", 0.6667, 0.1702, 0.597], ["N", 0.832, 0.5004, 0.5972], ["N", 0.998, 0.8342, 0.5975], ["N", 0.9958, 0.3332, 0.5969], ["Ga", 0.1665, 0.6675, 0.5546], ["Ga", 0.3328, 0.9996, 0.5548], ["Ga", 0.1666, 0.1671, 0.5548], ["Ga", 0.3329, 0.4992, 0.5546], ["Ga", 0.5, 0.834, 0.5544], ["Ga", 0.4999, 0.3335, 0.5547], ["Ga", 0.6667, 0.6663, 0.5543], ["Ga", 0.8341, 0.0006, 0.5542], ["Ga", 0.6669, 0.1676, 0.5548], ["Ga", 0.8328, 0.4997, 0.5547], ["Ga", 0.9999, 0.8335, 0.5549], ["Ga", 0.9993, 0.3332, 0.5546], ["N", 0.0, 0.5, 0.5406], ["N", 0.1667, 0.8333, 0.5406], ["N", 0.0, 0.0, 0.5406], ["N", 0.1667, 0.3333, 0.5406], ["N", 0.3333, 0.6667, 0.5406], ["N", 0.3333, 0.1667, 0.5406], ["N", 0.5, 0.5, 0.5406], ["N", 0.6667, 0.8333, 0.5406], ["N", 0.5, 0.0, 0.5406], ["N", 0.6667, 0.3333, 0.5406], ["N", 0.8333, 0.6667, 0.5406], ["N", 0.8333, 0.1667, 0.5406], ["Ga", 0.0, 0.5, 0.498], ["Ga", 0.1667, 0.8333, 0.498], ["Ga", 0.0, 0.0, 0.498], ["Ga", 0.1667, 0.3333, 0.498], ["Ga", 0.3333, 0.6667, 0.498], ["Ga", 0.3333, 0.1667, 0.498], ["Ga", 0.5, 0.5, 0.498], ["Ga", 0.6667, 0.8333, 0.498], ["Ga", 0.5, 0.0, 0.498], ["Ga", 0.6667, 0.3333, 0.498], ["Ga", 0.8333, 0.6667, 0.498], ["Ga", 0.8333, 0.1667, 0.498], ["N", 0.1667, 0.6667, 0.484], ["N", 0.3333, 1.0, 0.484], ["N", 0.1667, 0.1667, 0.484], ["N", 0.3333, 0.5, 0.484], ["N", 0.5, 0.8333, 0.484], ["N", 0.5, 0.3333, 0.484], ["N", 0.6667, 0.6667, 0.484], ["N", 0.8333, 1.0, 0.484], ["N", 0.6667, 0.1667, 0.484], ["N", 0.8333, 0.5, 0.484], ["N", 0.0, 0.8333, 0.484], ["N", 1.0, 0.3333, 0.484], ["Ga", 0.1667, 0.6667, 0.4414], ["Ga", 0.3333, 1.0, 0.4414], ["Ga", 0.1667, 0.1667, 0.4414], ["Ga", 0.3333, 0.5, 0.4414], ["Ga", 0.5, 0.8333, 0.4414], ["Ga", 0.5, 0.3333, 0.4414], ["Ga", 0.6667, 0.6667, 0.4414], ["Ga", 0.8333, 1.0, 0.4414], ["Ga", 0.6667, 0.1667, 0.4414], ["Ga", 0.8333, 0.5, 0.4414], ["Ga", 0.0, 0.8333, 0.4414], ["Ga", 1.0, 0.3333, 0.4414], ["N", 0.0, 0.5, 0.4275], ["N", 0.1667, 0.8333, 0.4275], ["N", 0.0, 0.0, 0.4275], ["N", 0.1667, 0.3333, 0.4275], ["N", 0.3333, 0.6667, 0.4275], ["N", 0.3333, 0.1667, 0.4275], ["N", 0.5, 0.5, 0.4275], ["N", 0.6667, 0.8333, 0.4275], ["N", 0.5, 0.0, 0.4275], ["N", 0.6667, 0.3333, 0.4275], ["N", 0.8333, 0.6667, 0.4275], ["N", 0.8333, 0.1667, 0.4275], ["Ga", 0.0, 0.5, 0.3848], ["Ga", 0.1667, 0.8333, 0.3848], ["Ga", 0.0, 0.0, 0.3848], ["Ga", 0.1667, 0.3333, 0.3848], ["Ga", 0.3333, 0.6667, 0.3848], ["Ga", 0.3333, 0.1667, 0.3848], ["Ga", 0.5, 0.5, 0.3848], ["Ga", 0.6667, 0.8333, 0.3848], ["Ga", 0.5, 0.0, 0.3848], ["Ga", 0.6667, 0.3333, 0.3848], ["Ga", 0.8333, 0.6667, 0.3848], ["Ga", 0.8333, 0.1667, 0.3848], ["N", 0.1667, 0.6667, 0.3709], ["N", 0.3333, 1.0, 0.3709], ["N", 0.1667, 0.1667, 0.3709], ["N", 0.3333, 0.5, 0.3709], ["N", 0.5, 0.8333, 0.3709], ["N", 0.5, 0.3333, 0.3709], ["N", 0.6667, 0.6667, 0.3709], ["N", 0.8333, 1.0, 0.3709], ["N", 0.6667, 0.1667, 0.3709], ["N", 0.8333, 0.5, 0.3709], ["N", 0.0, 0.8333, 0.3709], ["N", 1.0, 0.3333, 0.3709], ["H", 0.3333, 1.0, 0.3487], ["H", 0.1667, 0.1667, 0.3487], ["H", 0.3333, 0.5, 0.3487], ["H", 0.5, 0.8333, 0.3487], ["H", 0.6667, 0.6667, 0.3487], ["H", 0.6667, 0.1667, 0.3487], ["H", 0.8333, 0.5, 0.3487], ["H", 0.0, 0.8333, 0.3487], ["H", 1.0, 0.3333, 0.3487], ["Ga", 0.0002, 0.5004, 0.0076], ["Ga", 0.1678, 0.8312, 0.0002], ["Ga", 0.0023, 0.0048, 0.9985], ["Ga", 0.1715, 0.33, 0.9975], ["Ga", 0.3335, 0.6672, 0.9993], ["Ga", 0.3321, 0.1642, 0.9999], ["Ga", 0.4995, 0.5002, 0.0077], ["Ga", 0.6667, 0.8361, 0.9997], ["Ga", 0.5006, 0.0014, 0.0001], ["Ga", 0.6643, 0.333, 0.9987], ["Ga", 0.833, 0.6689, 0.9995], ["Ga", 0.8317, 0.1704, 0.9967], ["N", 0.1682, 0.6658, 0.0153], ["N", 0.3326, 0.9978, 0.0141], ["N", 0.1666, 0.1665, 0.0144], ["N", 0.3318, 0.4996, 0.0139], ["N", 0.4991, 0.8331, 0.0145], ["N", 0.4998, 0.3332, 0.0147], ["N", 0.6672, 0.6684, 0.0145], ["N", 0.8347, 0.0047, 0.0124], ["N", 0.6675, 0.1697, 0.0141], ["N", 0.8321, 0.501, 0.0137], ["N", 0.0001, 0.8354, 0.0137], ["N", 0.0039, 0.3335, 0.0129], ["Ga", 0.1687, 0.6686, 0.0575], ["Ga", 0.3336, 0.9997, 0.0562], ["Ga", 0.1663, 0.1662, 0.0561], ["Ga", 0.3308, 0.4997, 0.0569], ["Ga", 0.5002, 0.8339, 0.0563], ["Ga", 0.4997, 0.3311, 0.0572], ["Ga", 0.6684, 0.669, 0.0572], ["Ga", 0.8342, 0.0014, 0.0553], ["Ga", 0.667, 0.1666, 0.0559], ["Ga", 0.8311, 0.5, 0.0569], ["Ga", 0.0005, 0.8347, 0.0559], ["Ga", 0.0002, 0.3305, 0.0563], ["N", 0.0, 0.5, 0.0705], ["N", 0.1667, 0.8333, 0.0705], ["N", 0.0, 0.0, 0.0705], ["N", 0.1667, 0.3333, 0.0705], ["N", 0.3333, 0.6667, 0.0705], ["N", 0.3333, 0.1667, 0.0705], ["N", 0.5, 0.5, 0.0705], ["N", 0.6667, 0.8333, 0.0705], ["N", 0.5, 0.0, 0.0705], ["N", 0.6667, 0.3333, 0.0705], ["N", 0.8333, 0.6667, 0.0705], ["N", 0.8333, 0.1667, 0.0705], ["Ga", 0.0, 0.5, 0.1131], ["Ga", 0.1667, 0.8333, 0.1131], ["Ga", 0.0, 0.0, 0.1131], ["Ga", 0.1667, 0.3333, 0.1131], ["Ga", 0.3333, 0.6667, 0.1131], ["Ga", 0.3333, 0.1667, 0.1131], ["Ga", 0.5, 0.5, 0.1131], ["Ga", 0.6667, 0.8333, 0.1131], ["Ga", 0.5, 0.0, 0.1131], ["Ga", 0.6667, 0.3333, 0.1131], ["Ga", 0.8333, 0.6667, 0.1131], ["Ga", 0.8333, 0.1667, 0.1131], ["N", 0.1667, 0.6667, 0.1271], ["N", 0.3333, 1.0, 0.1271], ["N", 0.1667, 0.1667, 0.1271], ["N", 0.3333, 0.5, 0.1271], ["N", 0.5, 0.8333, 0.1271], ["N", 0.5, 0.3333, 0.1271], ["N", 0.6667, 0.6667, 0.1271], ["N", 0.8333, 1.0, 0.1271], ["N", 0.6667, 0.1667, 0.1271], ["N", 0.8333, 0.5, 0.1271], ["N", 0.0, 0.8333, 0.1271], ["N", 1.0, 0.3333, 0.1271], ["Ga", 0.1667, 0.6667, 0.1697], ["Ga", 0.3333, 1.0, 0.1697], ["Ga", 0.1667, 0.1667, 0.1697], ["Ga", 0.3333, 0.5, 0.1697], ["Ga", 0.5, 0.8333, 0.1697], ["Ga", 0.5, 0.3333, 0.1697], ["Ga", 0.6667, 0.6667, 0.1697], ["Ga", 0.8333, 1.0, 0.1697], ["Ga", 0.6667, 0.1667, 0.1697], ["Ga", 0.8333, 0.5, 0.1697], ["Ga", 0.0, 0.8333, 0.1697], ["Ga", 1.0, 0.3333, 0.1697], ["N", 0.0, 0.5, 0.1836], ["N", 0.1667, 0.8333, 0.1836], ["N", 0.0, 0.0, 0.1836], ["N", 0.1667, 0.3333, 0.1836], ["N", 0.3333, 0.6667, 0.1836], ["N", 0.3333, 0.1667, 0.1836], ["N", 0.5, 0.5, 0.1836], ["N", 0.6667, 0.8333, 0.1836], ["N", 0.5, 0.0, 0.1836], ["N", 0.6667, 0.3333, 0.1836], ["N", 0.8333, 0.6667, 0.1836], ["N", 0.8333, 0.1667, 0.1836], ["Ga", 0.0, 0.5, 0.2263], ["Ga", 0.1667, 0.8333, 0.2263], ["Ga", 0.0, 0.0, 0.2263], ["Ga", 0.1667, 0.3333, 0.2263], ["Ga", 0.3333, 0.6667, 0.2263], ["Ga", 0.3333, 0.1667, 0.2263], ["Ga", 0.5, 0.5, 0.2263], ["Ga", 0.6667, 0.8333, 0.2263], ["Ga", 0.5, 0.0, 0.2263], ["Ga", 0.6667, 0.3333, 0.2263], ["Ga", 0.8333, 0.6667, 0.2263], ["Ga", 0.8333, 0.1667, 0.2263], ["N", 0.1667, 0.6667, 0.2402], ["N", 0.3333, 1.0, 0.2402], ["N", 0.1667, 0.1667, 0.2402], ["N", 0.3333, 0.5, 0.2402], ["N", 0.5, 0.8333, 0.2402], ["N", 0.5, 0.3333, 0.2402], ["N", 0.6667, 0.6667, 0.2402], ["N", 0.8333, 1.0, 0.2402], ["N", 0.6667, 0.1667, 0.2402], ["N", 0.8333, 0.5, 0.2402], ["N", 0.0, 0.8333, 0.2402], ["N", 1.0, 0.3333, 0.2402], ["H", 0.3333, 1.0, 0.2624], ["H", 0.1667, 0.1667, 0.2624], ["H", 0.3333, 0.5, 0.2624], ["H", 0.5, 0.8333, 0.2624], ["H", 0.6667, 0.6667, 0.2624], ["H", 0.6667, 0.1667, 0.2624], ["H", 0.8333, 0.5, 0.2624], ["H", 0.0, 0.8333, 0.2624], ["H", 1.0, 0.3333, 0.2624], ["O", 0.2378, 0.4411, 0.7596], ["O", 0.8326, 0.2107, 0.9584], ["O", 0.5088, 0.5221, 0.651], ["Zr", 0.9836, 0.6528, 0.6788], ["O", 0.2956, 0.2328, 0.7553], ["O", 0.7796, 0.4112, 0.8147], ["O", 0.8001, 0.671, 0.8216], ["O", 0.5166, 0.0031, 0.9607], ["O", 0.8234, 0.1378, 0.6505], ["O", 0.4376, 0.7463, 0.7785], ["Zr", 0.8067, 0.3555, 0.8621], ["Zr", 0.1729, 0.5144, 0.6757], ["O", 0.6766, 0.8332, 0.6492], ["O", 0.4334, 0.0771, 0.7695], ["Zr", 0.9541, 0.8999, 0.8195], ["O", 0.9766, 0.0423, 0.8503], ["Ba", 0.3455, 0.8071, 0.7329], ["Zr", 0.6517, 0.061, 0.6804], ["O", 0.5187, 0.0188, 0.6499], ["O", 0.2723, 0.2317, 0.8469], ["O", 0.1426, 0.8325, 0.6524], ["O", 0.1305, 0.3353, 0.6509], ["Zr", 0.5822, 0.8495, 0.8114], ["O", 0.6108, 0.178, 0.85], ["Zr", 0.5084, 0.6932, 0.676], ["Zr", 0.403, 0.6552, 0.8715], ["O", 0.3656, 0.7076, 0.8309], ["O", 0.8368, 0.2242, 0.7015], ["O", 0.4824, 0.283, 0.8145], ["Zr", 0.2158, 0.1831, 0.9311], ["O", 0.1381, 0.7851, 0.9617], ["O", 0.9688, 0.5529, 0.8566], ["Zr", 0.2911, 0.2755, 0.8016], ["O", 0.3289, 0.6675, 0.96], ["O", 0.4559, 0.3577, 0.7071], ["Zr", 0.7676, 0.3227, 0.7274], ["O", 0.0988, 0.3591, 0.7061], ["O", 0.283, 0.0051, 0.7134], ["Zr", 0.5113, 0.0005, 0.8762], ["O", 0.8281, 0.662, 0.6516], ["Ba", 0.2845, 0.8953, 0.8071], ["O", 0.5952, 0.8981, 0.8557], ["Zr", 0.273, 0.3628, 0.7239], ["O", 0.8013, 0.338, 0.9058], ["Zr", 0.4374, 0.2293, 0.8682], ["O", 0.9261, 0.2688, 0.8555], ["Zr", 0.1885, 0.0154, 0.6764], ["O", 0.9917, 0.8274, 0.6973], ["O", 0.3517, 0.5584, 0.7023], ["Zr", 0.1543, 0.8417, 0.8822], ["O", 0.3185, 0.1514, 0.65], ["O", 0.1685, 0.3579, 0.8173], ["Ba", 0.6384, 0.5188, 0.9191], ["O", 0.6265, 0.0024, 0.9115], ["O", 0.6164, 0.3331, 0.7544], ["Zr", 0.1137, 0.2656, 0.8624], ["O", 0.8264, 0.6774, 0.96], ["O", 0.0236, 0.8002, 0.7887], ["O", 0.0167, 0.5233, 0.6506], ["O", 0.1655, 0.9856, 0.9111], ["Zr", 0.2768, 0.5589, 0.7964], ["Ba", 0.8225, 0.9586, 0.8954], ["Zr", 0.9559, 0.6131, 0.8163], ["O", 0.2328, 0.4713, 0.8782], ["O", 0.6498, 0.3376, 0.9596], ["O", 0.1284, 0.6368, 0.7016], ["O", 0.3335, 0.0078, 0.8603], ["O", 0.6225, 0.4205, 0.8656], ["O", 0.8087, 0.501, 0.7023], ["Zr", 0.6054, 0.5152, 0.8279], ["O", 0.5209, 0.7029, 0.9083], ["Ba", 0.0698, 0.4271, 0.9262], ["O", 0.7966, 0.2644, 0.7659], ["Ba", 0.911, 0.1803, 0.8007], ["O", 0.8523, 0.9917, 0.7017], ["O", 0.664, 0.6707, 0.6955], ["Zr", 0.6204, 0.4668, 0.6789], ["O", 0.0177, 0.0043, 0.9581], ["O", 0.3323, 0.1671, 0.9614], ["O", 0.0685, 0.8219, 0.8436], ["O", 0.1472, 0.1574, 0.7016], ["Ba", 0.0342, 0.9639, 0.7462], ["Zr", 0.8323, 0.8389, 0.6764], ["O", 0.328, 0.7997, 0.8907], ["O", 0.6134, 0.0359, 0.8016], ["Zr", 0.4954, 0.8193, 0.9389], ["Zr", 0.6197, 0.2252, 0.7925], ["O", 0.1206, 0.606, 0.7964], ["O", 0.3378, 0.657, 0.6498], ["O", 0.6504, 0.3527, 0.651], ["O", 0.0651, 0.2001, 0.9039], ["O", 0.3709, 0.2986, 0.9029], ["O", 0.0012, 0.0074, 0.6522], ["O", 0.1866, 0.3225, 0.9584], ["O", 0.7799, 0.8972, 0.8016], ["O", 0.4378, 0.4895, 0.802], ["Zr", 0.985, 0.1803, 0.6815], ["Zr", 0.66, 0.1898, 0.935], ["O", 0.6494, 0.8236, 0.9605], ["O", 0.554, 0.6323, 0.8509], ["O", 0.5862, 0.1669, 0.709], ["O", 0.5429, 0.867, 0.6979], ["Zr", 0.4324, 0.1849, 0.7344], ["Zr", 0.0083, 0.8271, 0.942], ["O", 0.9545, 0.7417, 0.9027], ["O", 0.0987, 0.0803, 0.7969], ["O", 0.5123, 0.1573, 0.9032]]}, "definitions": "The barrier for holes is the channel's valence edge less the insulator's, and that for electrons is the insulator's conduction edge less the channel's. By our own rule, the glass's valence edge passes over one filled level for every 20 anions, which in oxides usually puts it 0.2 to 0.7 eV under the highest, and with nitrogen can put it further. Its conduction edge passes over up to as many empty levels that are spread over fewer than ten atoms.", "run_times": ["r²SCAN and HSE06 on the channel's crystal (4 atoms): 11 s on 16 vCPUs (Intel Xeon).", "melt, quench and vibrations of the glass with PET-MAD, 6 runs (98 atoms): 1,676 to 2,927 s each on 4 vCPUs (AMD EPYC).", "r²SCAN relaxation of the glass in the DFT code, 6 runs (98 atoms): 143 to 767 s each on 16 vCPUs (AMD EPYC, Intel Xeon).", "levels of the glass in the DFT code, once with HSE06 and twice with dielectric-dependent PBE0, 6 runs (98 atoms): 213 to 556 s each on 16 vCPUs (AMD EPYC, Intel Xeon).", "melt and quench of the insulator on the channel with PET-MAD, 10 runs (275 atoms): 570 to 2,862 s each on 16 vCPUs (AMD EPYC, Intel Xeon).", "r²SCAN relaxation of the stack in the DFT code, 10 runs (365 atoms): 287 to 977 s each on 16 vCPUs (AMD EPYC, Intel Xeon)."]}